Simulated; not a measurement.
{"formula": "TiO2", "space_group": "C2/m", "property": "electronic permittivity and Born charges", "method": {"name": "HSE06 perturbation theory, with the ions held, on the structure from r²SCAN", "program": "dft", "known_error": "In our tests of HSE06 on 19 crystals without moments, the electronic permittivity was typically 2% from the measured one, and at worst 35% too low."}, "notes": ["The indices and the reflectance, at normal incidence, hold well below the gap and above the vibrations, and the polarisability is by Clausius and Mossotti's relation. A single permittivity is a mean over directions, and the single index and the reflectance follow from the mean electronic permittivity. The principal indices are listed lowest first, and the birefringence is their spread.", "Tensors have x along a and y in the plane of a and b, and a Born tensor is that of the atom at its site's listed position, with a row for each direction of the field. An element's sites are numbered in the structure's order.", "The structure's stability wasn't tested in HSE06.", "The remaining notes are on the crystal's structure and ground state.", "In a wide-gap oxide of Ti, V, Nb, Ta, Mo or W, the gap in r²SCAN is typically 0 to 15% below the measured edge of absorption, by our tests."], "structure": {"cell": {"a": 12.188, "b": 3.733, "c": 6.561, "beta": 107.01}, "sites": [["Ti", "4i", 0.1006, 0, 0.2096], ["Ti", "4i", 0.1945, 0, 0.7827], ["O", "4i", 0.0583, 0, 0.8705], ["O", "4i", 0.133, 0, 0.5037], ["O", "4i", 0.264, 0, 0.153], ["O", "4i", 0.3615, 0, 0.7942]], "relaxed_in": "r²SCAN", "starting_structure": "a calculated one from the Materials Project"}, "values": {"electronic_permittivity": 4.98, "refractive_index": 2.23, "principal_refractive_indices": [2.2, 2.224, 2.27], "birefringence": 0.07, "reflectance_below_the_gap": 0.145, "electronic_polarisability_Å3_per_formula_unit": 4.86, "electronic_permittivity_tensor": [[4.85, 0, 0.05], [0, 4.94, 0], [0.05, 0, 5.15]], "born_charges_e": [{"site": "Ti1", "mean": 5.97, "tensor": [[5.38, 0, 0.68], [0, 6.19, 0], [0.33, 0, 6.33]]}, {"site": "Ti2", "mean": 5.6, "tensor": [[5.68, 0, -0.52], [0, 5.28, 0], [-0.22, 0, 5.83]]}, {"site": "O1", "mean": -3.04, "tensor": [[-5.35, 0, -0.06], [0, -1.03, 0], [-0.02, 0, -2.76]]}, {"site": "O2", "mean": -2.71, "tensor": [[-0.95, 0, -0.1], [0, -1.01, 0], [-0.12, 0, -6.19]]}, {"site": "O3", "mean": -2.86, "tensor": [[-2.23, 0, 0.08], [0, -4.35, 0], [0.05, 0, -2.01]]}, {"site": "O4", "mean": -2.95, "tensor": [[-2.54, 0, -0.08], [0, -5.09, 0], [-0.03, 0, -1.21]]}]}, "measured": ["Measured on TiO2 (rutile, P42/mnm): electronic permittivity 7.37 (weighted mean over directions).", "Measured on TiO2 (P42/mnm): electronic permittivity 6.34 (average over crystal directions).", "Measured on TiO2 (rutile, P42/mnm): electronic permittivity 7 (single crystal, direction not clearly stated).", "Measured on TiO2 (anatase, I41/amd): refractive index 2.6 (at 589 nm, single listed index).", "Measured on TiO2 (anatase, I41/amd): refractive index 2.5 (rounded value).", "Measured on TiO2 (phase not stated): refractive index 2.7 (in the visible).", "Measured on TiO2 (rutile, P42/mnm): size of the birefringence 0.29 (at 589 nm).", "Measured on TiO2 (rutile, P42/mnm): size of the birefringence 0.287 (at 589 nm).", "Measured on TiO2 (rutile, P42/mnm): size of the birefringence 0.2869 (at 589 nm, 298 K)."], "ground_state": {"method": "r²SCAN", "program": "dft", "energy_above_hull_meV_per_atom": 0, "magnetic_order": "none"}, "run_times": {"this_property": ["HSE06 single point (12 atoms, 16 k-points): 11 s on 16 vCPUs (AMD EPYC).", "HSE06 DFPT permittivity and Born charges with their ground state, 2 runs (12 atoms): 2.2 min (16 k-points) and 7.5 min (80 k-points) on 16 vCPUs (Intel Xeon).", "Together these used 2.7 vCPU-hours."]}}